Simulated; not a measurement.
{"material": "amorphous SiO₂/largely crystalline HfO₂ with an oxide layer of 75% In and 25% Lu", "family": "dipole layers between amorphous silica and largely crystalline hafnia", "design": {"dopant": "In", "codopant": "Lu", "share": 25}, "added_cations_1e14_per_cm2": {"In": 5.44, "Lu": 1.81}, "method": "Learned potentials made this structure. NEP89 quenched the two films, and PET-MAD relaxed them, and then, with every mass set to 25 u, melted the middle of the stack at 5000 K, held it at 3200 K for 4.5 ps, cooled it to 1400 K in 9 ps and then to 100 K, and relaxed it. r²SCAN at 500 eV (PAW, Γ point, dipole correction) then relaxed it for up to 12 steps, towards 0.12 eV/Å. Atoms tagged 0 stayed where the potentials put them, and those tagged 2 moved as one body. The undoped stacks' and crystalline oxides' values were calculated beforehand in the DFT code, with the same PAW files. A threshold shift is the vacuum step of a blank, which is the same stack with a layer of HfO₂, less this stack's.", "check_against_measurements": "This method missed its check: for six elements, differences between mean shifts were 0.32 V off, where 0.25 was allowed and predicting no change gives 0.44. That supports a large change's direction, and not its size. The other quantities are unchecked. No measured shift was compared for In. No measured shift was compared for Lu.", "limits": "There is no silicon channel, gate metal or fixed charge, and the layer was put at the interface by hand. The potentials have no explicit long-range electrostatics. PET-MAD's energies favour large dipoles more than r²SCAN's do, so it probably exaggerates differences between layers. The slab's free faces can set its gap. The melt's height is fixed by an assumed volume for each oxide, which the added thickness mostly repeats.", "note": "This is one small glass. Its step scatters from glass to glass by 0.6 to 1.2 V, depending on the layer, so only the mean of many is a prediction. A state's shares are as the DFT code divides it among the atoms, and another division would give other shares.", "zero_of_the_shifts": "The blank only adds HfO₂ to HfO₂, which should shift nothing, yet its vacuum step lies 0.26 ± 0.05 V from that of the stack with no layer, for an unknown cause. So the zero of these shifts is unsure by about that much, and those from the blank were mostly more negative than the measured ones. This layer's mean shift is negative from the blank and positive from the stack with no layer, so the calculation doesn't show which way it moves a threshold.", "threshold_shift_of_all_cells_V": {"mean": -0.205, "standard_error": 0.072, "cells": 127, "mean_from_the_stack_with_no_layer": 0.057}, "r2SCAN": {"vacuum_step_hafnia_less_silica_eV": -0.263, "slab_gap_eV": 2.587, "highest_filled_state_shares": {"Si": 0.0, "O": 0.96, "Hf": 0.04, "Lu": 0.0, "In": 0.0}, "lowest_empty_state_shares": {"Si": 0.04, "O": 0.57, "Hf": 0.05, "Lu": 0.01, "In": 0.33}, "threshold_shift_V": -1.142, "largest_force_left_eV_per_angstrom": 0.064, "dopants": {"In": {"effective_coordination_number": 4.67, "oxygen_bond_angstrom": 2.118, "share_of_its_oxygens_on_Si": 0.45, "share_of_its_oxygens_on_Hf": 0.64}, "Lu": {"effective_coordination_number": 6.04, "oxygen_bond_angstrom": 2.261, "share_of_its_oxygens_on_Si": 0.38, "share_of_its_oxygens_on_Hf": 0.69}}, "Si_O_Si_bridges": 42, "oxygens_on_one_Si": 12, "O_O_bonds": 0}, "structure_from_the_learned_potentials": {"cell_angstrom": [10.5, 10.5, 29.0], "elements": "Si O Si O O Si Si O Si O O O O Si O Si O O O O Si O Si O O Si Si Si O O O O Si O O Si O O O Si O O O Si O Si O O O O O O O Si Si O O O O O O O Si Si Si O Si O O Si O O O Hf O O O Hf Hf O Hf O O O O O O O O O O Hf O O O Hf O O O Hf O O O O O Hf O O O Hf O Hf O Hf Hf O Hf O O O O O Hf Hf O Hf Hf O O O Hf O Hf Hf O O Hf O O O Hf O Hf Hf O O O O Lu O O In In O Lu O O O In In In In O O", "tags": "00001100011011111111101000011110101011010100110101001100111000000000110012211121221212212221111111212211222122122122121112221111221221122122211111111111111111111111", "positions_angstrom": [[4.75, 7.036, 8.651], [2.42, 5.132, 5.905], [0.911, 1.338, 6.17], [9.968, 1.146, 5.401], [0.749, 10.36, 12.156], [7.171, 5.543, 9.302], [4.015, 5.354, 6.283], [6.361, 6.863, 8.861], [9.177, 10.267, 5.834], [9.967, 7.916, 9.461], [5.938, 0.13, 11.822], [8.077, 5.046, 8.004], [0.472, 4.337, 10.181], [3.847, 1.333, 10.991], [6.016, 4.609, 10.023], [5.917, 5.152, 15.88], [2.267, 1.343, 10.516], [0.328, 10.223, 14.909], [4.569, 0.873, 9.564], [1.971, 8.702, 9.794], [1.803, 4.769, 9.35], [4.184, 5.686, 7.892], [2.829, 7.902, 10.954], [8.884, 2.545, 8.116], [4.571, 6.675, 5.495], [6.017, 2.934, 6.258], [1.333, 4.062, 6.499], [7.326, 10.484, 11.05], [7.46, 4.651, 15.661], [4.584, 2.767, 11.299], [3.36, 8.65, 12.291], [9.097, 10.41, 7.474], [10.292, 3.934, 11.587], [2.568, 8.235, 5.514], [2.295, 3.167, 14.914], [8.727, 3.839, 7.143], [0.408, 2.451, 11.984], [7.175, 0.905, 9.684], [7.56, 3.459, 6.053], [8.821, 7.669, 10.541], [10.188, 4.301, 6.506], [3.628, 0.865, 12.608], [1.618, 2.688, 5.664], [0.97, 7.788, 8.867], [1.569, 6.298, 8.89], [0.763, 1.1, 11.084], [4.386, 8.223, 7.591], [8.473, 0.41, 12.182], [6.209, 0.022, 7.51], [10.102, 0.871, 9.934], [0.701, 8.116, 7.332], [10.209, 9.089, 5.314], [0.555, 7.614, 13.871], [0.47, 6.708, 12.548], [6.171, 10.5, 5.88], [0.667, 1.459, 7.77], [8.187, 6.197, 10.388], [4.554, 5.175, 12.274], [4.085, 7.261, 10.121], [5.818, 1.536, 5.419], [7.659, 10.104, 5.304], [1.819, 3.884, 8.02], [4.148, 8.184, 5.968], [5.887, 1.155, 8.62], [1.2, 8.951, 6.028], [4.926, 4.071, 5.866], [9.696, 1.158, 8.36], [5.078, 9.391, 5.379], [7.817, 8.933, 10.697], [4.629, 4.34, 10.88], [1.77, 10.483, 6.04], [5.759, 2.565, 7.829], [3.598, 1.044, 18.096], [4.327, 2.547, 23.272], [0.326, 9.55, 21.683], [5.479, 5.118, 17.432], [6.98, 1.815, 14.515], [7.634, 9.592, 19.357], [6.992, 7.796, 22.169], [9.302, 1.202, 16.866], [4.329, 6.045, 23.27], [3.183, 0.797, 23.693], [7.035, 7.82, 19.977], [5.626, 7.795, 23.641], [0.382, 5.34, 15.597], [0.328, 6.049, 21.683], [5.577, 9.549, 21.685], [6.861, 4.358, 19.892], [0.374, 4.296, 23.638], [8.102, 2.546, 21.88], [8.105, 6.047, 21.878], [1.451, 7.098, 15.793], [0.218, 5.109, 12.665], [8.384, 9.066, 15.127], [4.984, 8.873, 17.225], [6.187, 6.136, 19.081], [7.552, 9.712, 17.418], [4.22, 3.292, 19.076], [8.433, 4.297, 23.691], [2.554, 6.122, 19.338], [5.574, 2.548, 21.684], [3.185, 7.798, 23.692], [10.166, 7.667, 16.684], [1.683, 7.79, 20.007], [0.323, 2.546, 21.68], [9.578, 2.546, 23.268], [3.182, 4.297, 23.696], [1.822, 2.923, 17.475], [5.624, 4.296, 23.641], [9.581, 9.546, 23.271], [6.92, 0.849, 19.974], [9.578, 6.046, 23.268], [0.376, 0.798, 23.64], [6.612, 8.412, 16.143], [1.742, 4.297, 22.167], [2.855, 9.548, 21.881], [0.524, 3.411, 15.929], [5.577, 6.046, 21.684], [5.645, 9.116, 14.446], [2.749, 8.796, 15.205], [1.474, 9.622, 17.574], [8.435, 0.799, 23.695], [4.329, 9.547, 23.27], [6.992, 0.797, 22.17], [9.573, 9.578, 18.933], [0.929, 9.541, 19.503], [9.684, 9.77, 16.602], [7.374, 6.919, 17.446], [2.852, 2.548, 21.882], [2.856, 6.046, 21.881], [6.025, 2.629, 19.411], [5.625, 0.798, 23.642], [1.741, 0.796, 22.166], [8.013, 2.589, 16.276], [5.764, 6.64, 15.197], [8.104, 9.547, 21.887], [1.743, 7.797, 22.167], [9.376, 3.868, 17.227], [8.434, 7.794, 23.695], [0.376, 7.798, 23.639], [6.991, 4.297, 22.167], [1.879, 4.326, 19.989], [3.432, 9.982, 16.881], [2.42, 2.498, 19.299], [4.942, 4.04, 15.174], [2.237, 6.375, 17.45], [8.7, 3.714, 11.651], [2.846, 6.237, 14.462], [9.597, 9.371, 13.394], [4.373, 6.662, 19.383], [6.347, 2.382, 17.45], [4.251, 7.656, 13.978], [5.436, 0.577, 13.8], [1.647, 0.794, 20.04], [3.956, 2.684, 16.608], [1.732, 6.82, 11.542], [9.618, 7.542, 11.982], [3.189, 4.549, 10.139], [8.406, 2.311, 13.076], [2.188, 10.243, 13.723], [3.408, 4.396, 13.768], [9.02, 5.858, 16.652], [9.544, 2.79, 14.726], [3.906, 0.821, 15.407]]}, "structure_after_r2SCAN": {"cell_angstrom": [10.5, 10.5, 29.0], "elements": "Si O Si O O Si Si O Si O O O O Si O Si O O O O Si O Si O O Si Si Si O O O O Si O O Si O O O Si O O O Si O Si O O O O O O O Si Si O O O O O O O Si Si Si O Si O O Si O O O Hf O O O Hf Hf O Hf O O O O O O O O O O Hf O O O Hf O O O Hf O O O O O Hf O O O Hf O Hf O Hf Hf O Hf O O O O O Hf Hf O Hf Hf O O O Hf O Hf Hf O O Hf O O O Hf O Hf Hf O O O O Lu O O In In O Lu O O O In In In In O O", "tags": "00001100011011111111101000011110101011010100110101001100111000000000110012211121221212212221111111212211222122122122121112221111221221122122211111111111111111111111", "positions_angstrom": [[4.75, 7.036, 8.651], [2.42, 5.132, 5.905], [0.911, 1.338, 6.17], [9.968, 1.146, 5.401], [0.838, 10.395, 12.092], [7.168, 5.534, 9.286], [4.015, 5.354, 6.283], [6.361, 6.863, 8.861], [9.177, 10.267, 5.834], [9.958, 7.834, 9.404], [5.985, -0.032, 11.726], [8.077, 5.046, 8.004], [0.446, 4.4, 10.111], [3.819, 1.37, 10.917], [6.008, 4.582, 9.942], [6.057, 5.025, 15.699], [2.258, 1.434, 10.424], [0.473, 10.146, 14.807], [4.566, 0.865, 9.531], [1.949, 8.721, 9.785], [1.811, 4.797, 9.33], [4.184, 5.686, 7.892], [2.815, 7.899, 10.926], [8.884, 2.545, 8.116], [4.571, 6.675, 5.495], [6.017, 2.934, 6.258], [1.333, 4.062, 6.499], [7.372, 10.43, 10.968], [7.595, 4.522, 15.434], [4.596, 2.778, 11.244], [3.35, 8.625, 12.256], [9.097, 10.41, 7.474], [10.256, 3.941, 11.49], [2.568, 8.235, 5.514], [2.39, 2.968, 14.684], [8.727, 3.839, 7.143], [0.401, 2.482, 11.893], [7.192, 0.918, 9.649], [7.56, 3.459, 6.053], [8.821, 7.63, 10.493], [10.188, 4.301, 6.506], [3.686, 0.822, 12.475], [1.618, 2.688, 5.664], [0.97, 7.788, 8.867], [1.622, 6.319, 8.841], [0.784, 1.125, 11.034], [4.386, 8.223, 7.591], [8.52, 0.374, 12.074], [6.209, 0.022, 7.51], [10.109, 0.85, 9.911], [0.701, 8.116, 7.332], [10.209, 9.089, 5.314], [0.597, 7.574, 13.79], [0.473, 6.676, 12.48], [6.171, 10.5, 5.88], [0.667, 1.459, 7.77], [8.168, 6.166, 10.392], [4.647, 5.196, 12.206], [4.077, 7.264, 10.103], [5.818, 1.536, 5.419], [7.659, 10.104, 5.304], [1.819, 3.884, 8.02], [4.148, 8.184, 5.968], [5.887, 1.155, 8.62], [1.2, 8.951, 6.028], [4.926, 4.071, 5.866], [9.696, 1.158, 8.36], [5.078, 9.391, 5.379], [7.839, 8.9, 10.56], [4.645, 4.35, 10.828], [1.77, 10.483, 6.04], [5.759, 2.565, 7.829], [3.711, 0.91, 17.895], [4.565, 2.495, 23.029], [0.565, 9.499, 21.441], [5.664, 4.984, 17.265], [7.038, 1.698, 14.377], [7.781, 9.528, 19.171], [7.231, 7.745, 21.926], [9.44, 1.098, 16.695], [4.568, 5.994, 23.028], [3.422, 0.746, 23.451], [7.248, 7.732, 19.751], [5.864, 7.743, 23.398], [0.555, 5.208, 15.447], [0.567, 5.997, 21.44], [5.816, 9.498, 21.442], [7.067, 4.277, 19.669], [0.612, 4.245, 23.395], [8.341, 2.495, 21.637], [8.344, 5.995, 21.635], [1.576, 7.012, 15.654], [0.148, 5.098, 12.588], [8.519, 8.97, 14.982], [5.159, 8.77, 17.066], [6.38, 6.052, 18.885], [7.702, 9.594, 17.244], [4.373, 3.146, 18.843], [8.672, 4.245, 23.448], [2.761, 6.075, 19.15], [5.813, 2.496, 21.442], [3.423, 7.746, 23.45], [10.291, 7.537, 16.549], [1.918, 7.757, 19.781], [0.562, 2.494, 21.438], [9.817, 2.494, 23.025], [3.421, 4.246, 23.453], [1.971, 2.848, 17.264], [5.863, 4.244, 23.398], [9.82, 9.494, 23.029], [7.116, 0.81, 19.748], [9.816, 5.994, 23.026], [0.615, 0.746, 23.398], [6.758, 8.296, 15.954], [1.98, 4.245, 21.925], [3.093, 9.496, 21.638], [0.649, 3.269, 15.732], [5.816, 5.995, 21.441], [5.768, 8.975, 14.267], [2.892, 8.657, 15.075], [1.589, 9.486, 17.376], [8.674, 0.747, 23.453], [4.567, 9.495, 23.027], [7.23, 0.745, 21.927], [9.72, 9.532, 18.761], [1.079, 9.473, 19.318], [9.829, 9.653, 16.488], [7.527, 6.8, 17.224], [3.09, 2.496, 21.64], [3.094, 5.994, 21.638], [6.199, 2.565, 19.208], [5.863, 0.747, 23.4], [1.98, 0.744, 21.923], [8.143, 2.463, 16.106], [5.881, 6.514, 15.025], [8.342, 9.496, 21.645], [1.982, 7.745, 21.924], [9.502, 3.736, 17.041], [8.673, 7.742, 23.452], [0.614, 7.746, 23.397], [7.229, 4.245, 21.924], [2.082, 4.274, 19.765], [3.569, 9.822, 16.738], [2.548, 2.438, 19.094], [5.048, 3.929, 15.006], [2.446, 6.315, 17.266], [8.672, 3.683, 11.489], [2.898, 6.132, 14.276], [9.7, 9.368, 13.286], [4.577, 6.606, 19.159], [6.466, 2.253, 17.24], [4.358, 7.514, 13.822], [5.511, 0.441, 13.666], [1.831, 0.712, 19.811], [4.108, 2.534, 16.445], [1.731, 6.782, 11.465], [9.641, 7.541, 11.914], [3.177, 4.557, 10.141], [8.392, 2.296, 12.932], [2.308, 10.208, 13.668], [3.491, 4.294, 13.647], [9.163, 5.723, 16.463], [9.637, 2.667, 14.532], [3.983, 0.656, 15.225]]}, "run_times": ["melt and quench of 2 cells with the learned potential PET-MAD, 64 runs (164 atoms): 2,206 to 5,253 s each on 4 vCPUs (AMD EPYC, Intel Xeon).", "r²SCAN relaxation, 128 runs (164 atoms): 121 to 874 s each on 16 vCPUs (AMD EPYC, Intel Xeon).", "HSE06 single point, 4 runs (164 atoms): 380 to 559 s each on 16 vCPUs (AMD EPYC)."]}